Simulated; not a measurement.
{"formula": "Cu2In2Se3S", "space_group": "C2", "property": "point defect", "of": {"defect": "Sn on In's site"}, "method": {"name": "HSE06 supercell at one k-point, with the atoms held where r²SCAN left them after a search in PBEsol, and corrected for its size", "program": "VASP 6.6.1, with our DFT code for the band gap and the permittivities, and pydefect 0.10.1 for the correction", "known_error": "Twenty donors' levels were 0.13 eV from measured ones on average, but the eight deeper than 0.1 eV were 0.3 off and the worst 1.2."}, "notes": ["Only the nearest neighbours are listed, so longer bonds may be left out.", "The remaining notes are on the crystal's structure and ground state.", "r²SCAN puts Cu's and Ag's filled d levels too high, so such a compound's gap is typically 0.6 to 1.1 eV too narrow, and can close."], "caution": "Some of these results are doubtful; see the notes after them.", "values": {"host_band_gap_eV": 0.88, "stable_charges": [1, 0], "further_charges_may_be_stable": true, "transition_levels": [{"charges": "+1/0", "above_valence_band_eV": null, "below_conduction_band_eV": null}]}, "structure": {"cell": {"a": 12.878, "b": 5.727, "c": 5.736, "beta": 116.42}, "sites": [["Cu", "4c", 0.118, 0, 0.8516], ["In", "4c", 0.1237, 0.4808, 0.3776], ["Se", "2a", 0, 0.7674, 0], ["Se", "4c", 0.2502, 0.2362, 0.2175], ["S", "2b", 0, 0.215, 0.5]], "relaxed_in": "r²SCAN", "starting_structure": "a calculated one, made by putting other elements into a structure from the Materials Project or the Crystallography Open Database and relaxing it with the learned potential PET-OMat"}, "ground_state": {"method": "r²SCAN", "program": "our DFT code", "energy_above_hull_meV_per_atom": 2, "magnetic_order": "none"}, "notes_on_the_results": {"notes": ["Charges from +1 to −1 were calculated, in a supercell of 48 atoms whose images lie 10.7 Å apart. There, at one mean-value k-point, away from Γ, VASP relaxed eleven defect structures with PBEsol, and then, with r²SCAN, the best at each charge that the defect held. A relaxation stops, often at its first step in the second functional, once it is predicted to gain under 4 meV more in the first or 8 meV in the second, and that gain is counted. One that runs out of steps may have up to 50 meV left. The size correction (after Kumagai and Oba) uses a static permittivity of 12.3 to 13.2 by axis, from our DFT code's perturbation theory with r²SCAN. That functional gives this crystal a direct gap of only 0.15 eV, so the permittivity is a rough one, from a coarse k-mesh that avoids the points of high symmetry.", "VASP then ran HSE06 on three of the defect's structures and on the perfect cell, with the atoms held. Those are the states that were stable in r²SCAN or might become so, and the hybrid hasn't tested any other charge. The valence-band top is the perfect cell's highest level, moved by r²SCAN's step from its k-point to the true top, and the gap of 0.9 eV is HSE06's by our DFT code.", "As the Fermi level rises through the gap, the defect's charge goes from +1 to 0. (+1/0) isn't settled: at a charge of 0, not every starting structure settled in the search for a distortion that traps its electron. It isn't known whether the defect can turn negative.", "Counting from the valence-band top, the study from r²SCAN's energies, in the same gap, has (+1/0) not settled.", "At a charge of +1, it has 1 S at 2.49 Å and 3 Se at 2.60 Å, where In had 1 S at 2.52 Å and 3 Se at 2.61 Å.", "These further numbers aren't settled. By HSE06's own states, at +1, 0 and −1, (+1/0) lies 0.12 eV inside the conduction band."]}, "run_times": {"this_property": ["Our DFT code, r²SCAN single point (8 atoms, 48 k-points): 13 s on 4 vCPUs (AMD EPYC).", "Our DFT code, HSE06 single point, 2 runs (8 atoms, 75 k-points): 71 s to 1.7 min each on 16 vCPUs (AMD EPYC).", "Our DFT code, HSE06 single point with band energies (8 atoms, 75 k-points, bands at 5 k-points): 98 s on 16 vCPUs (AMD EPYC).", "Our DFT code, r²SCAN single point with band energies (8 atoms, 5×5×5 k-mesh, bands at 4 k-points): 17 s on 4 vCPUs (AMD EPYC).", "Our DFT code, r²SCAN DFPT permittivity and Born charges with their ground state (8 atoms, 50 k-points): 2.9 min on 16 vCPUs (AMD EPYC).", "Our DFT code, r²SCAN DFPT Γ-point phonons with their ground state (8 atoms, 50 k-points): 15 min on 16 vCPUs (AMD EPYC).", "pydefect, finite-size charge corrections, 12 runs: 2 s each on 4 vCPUs, summing to 24 s.", "Its runs, timed or not, include those on the perfect crystal, and the semilocal search for the defect's structures."]}}